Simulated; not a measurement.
{"formula": "ScMg15", "space_group": "P-6m2", "property": "electric field gradients and quadrupole couplings", "method": {"name": "r²SCAN", "program": "dft", "known_error": "In our tests on 74 crystals, 83 quadrupole couplings of various elements lay typically 10% from the measured ones, and within 25% four times in five, though small ones can be far off."}, "notes": ["The gradients are for atoms at rest. Vzz is the tensor's principal value of largest size. A coupling is the size of eQVzz/h, for the isotope's tabulated quadrupole moment Q (Stone, IAEA, INDC(NDS)-0833, 2021). A site's number counts its element's sites in the structure's order."], "caution": "Some of these results are doubtful; see the notes after them.", "values": {"sites": {"Sc": {"Vzz_1e21_V_per_m2": 0.72, "asymmetry": 0.0, "Vzz_axis": "along c", "isotope": "45Sc", "quadrupole_coupling_size_MHz": 3.82, "highest_NQR_line_MHz": 0.819}, "Mg1": {"Vzz_1e21_V_per_m2": 0.31, "asymmetry": 0.0, "isotope": "25Mg", "quadrupole_coupling_size_MHz": 1.52, "highest_NQR_line_MHz": 0.455}, "Mg2": {"Vzz_1e21_V_per_m2": -0.15, "asymmetry": 0.0, "isotope": "25Mg", "quadrupole_coupling_size_MHz": 0.719, "highest_NQR_line_MHz": 0.216}, "Mg3": {"Vzz_1e21_V_per_m2": -1.08, "asymmetry": 0.04, "isotope": "25Mg", "quadrupole_coupling_size_MHz": 5.21, "highest_NQR_line_MHz": 1.56}, "Mg4": {"Vzz_1e21_V_per_m2": 0.24, "asymmetry": 0.11, "isotope": "25Mg", "quadrupole_coupling_size_MHz": 1.14, "highest_NQR_line_MHz": 0.342}, "Mg5": {"Vzz_1e21_V_per_m2": -0.41, "asymmetry": 0.36, "isotope": "25Mg", "quadrupole_coupling_size_MHz": 1.96, "highest_NQR_line_MHz": 0.573}}}, "structure": {"cell": {"a": 6.414, "c": 10.217}, "sites": [["Sc", "1a", 0, 0, 0], ["Mg", "1b", 0, 0, 0.5], ["Mg", "2h", "1/3", "2/3", 0.2452], ["Mg", "3j", 0.5037, 0.4963, 0], ["Mg", "3k", 0.4991, 0.5009, 0.5], ["Mg", "6n", 0.8346, 0.1654, 0.2506]], "relaxed_in": "r²SCAN", "starting_structure": "a calculated one from the Alexandria database"}, "ground_state": {"method": "r²SCAN", "program": "dft", "energy_above_hull_meV_per_atom": 6, "magnetic_order": "none"}, "notes_on_the_results": {"notes": ["At Sc, a coarser mesh of k-points changes the gradient by 6%.", "At Mg1, Mg2, Mg3, Mg4 and Mg5, a coarser mesh of k-points may change the gradient by up to a quarter, or by 0.04 × 10²¹ V/m² where it is small."]}, "run_times": {"this_property": ["r²SCAN single point with electric field gradients (16 atoms, 700 k-points): 14 s on 16 vCPUs (AMD EPYC).", "r²SCAN single point with electric field gradients (16 atoms, 320 k-points): 26 s on 4 vCPUs (AMD EPYC).", "Together these used 5.5 vCPU-minutes."]}}